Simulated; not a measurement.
{"formula": "CaCu2Zn4", "space_group": "I4/mmm", "property": "optical response and colour of a metal", "method": {"name": "r²SCAN", "program": "dft", "known_error": "In our tests on 21 metals, its reflectance near 633 nm missed the measured one by 4 percentage points in the median, but by 19 to 28 in copper, TiN and AuAl₂, and in an earlier test by 38 in VN."}, "notes": ["The spectrum is that of independent particles, without local fields or spin–orbit coupling. The free electrons' damping isn't calculated, but taken as 0.1 eV. The transitions between bands are smeared by 0.1 eV, and their lifetimes, which would smooth peaks and dips, are left out.", "A reflectance is a flat surface's at normal incidence, and the colour is that of its mirror reflection in daylight. They and ε are means over polarisations. The film is free-standing and has that mean ε, and the sunlight is AM1.5G. The sphere is far smaller than the wavelength, and a value for a range is a mean over photon energy. The dip is the lowest clear local minimum from 390 to 750 nm, and its place is only rough.", "r²SCAN puts the filled d bands of Cu too high, so any transitions from them begin too low, in a true metal by some tenths of an eV.", "The lowest plasmon is taken as the first energy at which ε₁ rises through zero with an ε₂ under 2, or under 5 if that zero is sharp. The strongest peak of energy loss can lie far higher. Over 8 eV ε₁ often grazes zero, so the plasmon can be many eV wide, and another zero could have counted. Its energy hasn't been tested against measurement."], "structure": {"cell": {"a": 6.52, "c": 5.004}, "sites": [["Ca", "2a", 0, 0, 0], ["Cu", "4d", 0, 0.5, 0.25], ["Zn", "8h", 0.308, 0.308, 0]], "relaxed_in": "r²SCAN", "starting_structure": "a calculated one from the Alexandria database"}, "values": {"unscreened_plasma_energy_of_free_electrons_eV": 5.61, "least_unscreened_plasma_energy_over_polarisations_eV": 5.56, "polarisation_of_plasmon_and_onset": "none, as they are those of the mean ε", "lowest_plasmon_eV": 12.5, "interband_onset_eV": null, "reflectance_percent": {"450 nm": 53, "550 nm": 52, "633 nm": 53, "650 nm": 57}, "permittivity_at_633_nm": {"ε1": -3.2, "ε2": 11}, "dip_in_reflectance": {"wavelength_nm": 610, "reflectance_percent": 51}, "interband_ε2": {"0.5 eV": 89, "0.75 eV": 68, "1 eV": 45, "1.25 eV": 24, "1.5 eV": 16, "2 eV": 11, "3 eV": 14, "5 eV": 5.1}, "plasmonic_quality_−ε1/ε2_at_633_nm": 0.3, "colour_CIELAB": {"L*": 78, "a*": 0, "b*": -1, "C*": 1}, "sunlight_absorbed_by_an_opaque_piece_percent": 32, "daylight_through_a_10_nm_film_percent": 28, "width_of_hyperbolic_range_eV": 0.0, "absorption_of_a_small_sphere_in_water_um2_per_um3": {"400 to 700 nm": 18, "700 to 1350 nm": 4.2}, "mean_interband_ε2_from_800_to_2500_nm": 48}, "ground_state": {"method": "r²SCAN", "program": "dft", "energy_above_hull_meV_per_atom": 48, "magnetic_order": "none"}, "notes_on_the_results": {"notes": ["With the transitions between bands, the lowest plasmon lies at 12.50 eV, where the mean ε₁ rises through zero and ε₂, with the free electrons' part, is 0.82.", "Up to 8 eV, the mean ε₂ of the transitions between bands has local peaks of 97 at 0.6 eV and 17 at 2.4 eV. It is already over 1 at 0.3 eV, the lowest energy that is looked at, so no onset is given. A clear window, in which it stays under 1 just above the plasmon, is looked for only where the plasmon lies under 5 eV.", "At 633 nm, by axis, ε is −0.76 + 12i across c and −8.0 + 8.2i along c. Depending on the polarisation, it reflects 47% across c and 65% along c, a contrast of 19 points by the unrounded values.", "The absorption of a small sphere of it in water has no strong, clear peak between 0.5 and 5 eV, but rises to 103 μm² per μm³ by 5 eV. The sphere's plasmon needs ε₁ near −3.5 and a small ε₂.", "From 2.63 eV to 3.40 eV, ε₁ is negative for one polarisation and positive for another, and that is the widest of several such stretches. But to count as hyperbolic it has to be larger in size than ε₂ in both, and no such range is 0.05 eV wide. Within that stretch it comes nearest at 3.20 eV, where ε is −7.6 + 13i across c and 2.8 + 13i along c."]}, "run_times": {"this_property": ["r²SCAN single point with independent-particle optics (7 atoms, 9×9×9 k-mesh, 88 bands, k·p interpolation between the k-points): 66 s on 4 vCPUs (AMD EPYC)."]}}